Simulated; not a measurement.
{"formula": "CuV4O11", "space_group": "Cm", "property": "surface energy and band edges", "of": {"face": "(0 1 0)", "termination": "CuV4O11, with CuV4O11 at 1.76 Å beneath it as cut"}, "method": {"name": "r²SCAN on a slab", "program": "dft", "known_error": "Magnets with a gap are untested, and on ten faces of other crystals ionisation energies were on average 0.8 eV too low in r²SCAN and 0.4 eV off in HSE06, and up to 1.7 and 1.1 too low."}, "notes": ["Those differ slightly, which adds to the error of any difference between the runs, and can by itself fail a check.", "The slab was started in the crystal's magnetic order, and no other was tried at the face.", "The band edges are the crystal's own, and leave out the face's states in the gap.", "The moments are sizes, for each element's outermost atoms, however deep those lie. Each is within a sphere whose radius is about 0.4 of its atom's shortest bond, so a change in that bond at the face changes the value by that alone.", "The cut breaks 7.7 V–O (1.84 to 1.88 Å) and 3.8 Cu–O (2.11 to 2.33 Å) bonds per nm², for the two new faces together.", "The slab's atoms weren't shaken in DFT, so any distortion that orders the orbitals at the face may have been missed. In our tests with a U on six faces whose ions have a choice of orbitals, shaking lowered two surface energies, by 12 and 23%.", "The slab is bare and stoichiometric. A learned potential (PET-OMat) chose its cut and starting positions, from which r²SCAN relaxed it, with its middle held. A reconstruction may have been missed.", "The remaining notes are on the crystal's structure and ground state.", "r²SCAN can choose the wrong magnetic order, or give one to a crystal that really has none."], "caution": "Some of these results are doubtful; see the notes after them.", "values": {"surface_energy_J_per_m2": 0.62, "ionisation_energy_eV": 7.75, "electron_affinity_eV": 6.7, "gap_at_face_eV": 0.64, "filled_surface_states_above_valence_top_eV": 0.41, "tensile_surface_stress_averaged_over_directions_N_per_m": 0.0, "outer_atoms_move_out_from_slab_middle_A": {"Cu": -0.34, "V": {"least": -0.16, "greatest": 0.06}, "O": {"least": -0.34, "greatest": 0.92}}, "moment_within_spheres_of_topmost_atoms_μB": {"Cu": 0.6}, "their_moment_within_spheres_in_the_crystal_μB": {"Cu": 0.66}}, "structure": {"cell": {"a": 15.098, "b": 3.519, "c": 7.192, "beta": 105.97}, "sites": [["Cu", "2a", 0, 0, 0], ["V", "2a", 0.1112, 0, 0.667], ["V", "2a", 0.3372, 0, 0.6906], ["V", "2a", 0.6725, 0, 0.3565], ["V", "2a", 0.8771, 0, 0.3373], ["O", "2a", 0.0049, 0, 0.5219], ["O", "2a", 0.0957, 0, 0.8857], ["O", "2a", 0.1893, 0, 0.4347], ["O", "2a", 0.2622, 0, 0.8146], ["O", "2a", 0.3767, 0, 0.4111], ["O", "2a", 0.4421, 0, 0.8529], ["O", "2a", 0.5734, 0, 0.1948], ["O", "2a", 0.6391, 0, 0.6125], ["O", "2a", 0.7538, 0, 0.2234], ["O", "2a", 0.828, 0, 0.601], ["O", "2a", 0.9155, 0, 0.147]], "relaxed_in": "r²SCAN", "starting_structure": "a calculated one from the Materials Project", "slab": {"atoms": 144, "thickness_A": 15.8, "surface_cell": {"a": 7.19, "b": 14.83, "gamma": 78.2}}}, "ground_state": {"method": "r²SCAN", "program": "dft", "energy_above_hull_meV_per_atom": 35, "magnetic_order": "ferromagnetic", "kind_of_order_is_decided_in_this_method": false}, "notes_on_the_results": {"notes": ["Relaxing forms new V–O bonds of 1.71 Å in place of severed ones.", "It moves O atoms by up to 1.5 Å, so the values are of a face that has rearranged, and may no longer end as it was cut.", "Relaxed in a learned potential, the crystal itself gains a little by distorting, which may have lowered this surface energy by up to 0.03 J/m².", "A calculation of the band edges in HSE06 failed.", "The surface stress isn't converged with thickness: a thinner slab gives 0.7 N/m.", "The remaining notes are on the crystal's structure and ground state.", "The magnetic order is undecided, since the lowest states are too close to rank with confidence.", "Without a U, the gap in r²SCAN of a compound with moments on an open d shell can be several times too narrow."]}, "run_times": {"this_property": ["The learned potential PET-OMat, first guess at the structure, which DFT may not use (16 atoms): 17 s on 4 vCPUs (Intel Xeon).", "The learned potential PET-OMat, screening and relaxations of candidate slabs, 5 runs: from 2.1 min (at most 96 atoms, 1 face) to 10 min (at most 96 atoms, 13 faces) on 16 vCPUs, summing to 24 min.", "r²SCAN single point, 17 runs (spin-polarised): from 22 s (16 atoms, 160 k-points) to 14 min (96 atoms, 49 k-points, cell with vacuum) on 16 vCPUs (AMD EPYC), summing to 58 min.", "r²SCAN single point, 3 runs (16 atoms, spin-polarised): from 34 s (72 k-points) to 46 s (81 k-points) on 4 vCPUs (AMD EPYC), summing to 2.0 min.", "r²SCAN single point, 3 runs (96 atoms, 49 k-points, spin-polarised, cell with vacuum): 8.4 to 10 min each on 32 vCPUs (AMD EPYC), summing to 28 min.", "r²SCAN relaxation in a fixed cell, 8 runs (spin-polarised, cell with vacuum): from 2.0 min (64 atoms, 6 k-points, 10 steps) to 25 min (96 atoms, 25 k-points, 12 steps) on 16 vCPUs (AMD EPYC), summing to 83 min.", "r²SCAN single point with band energies, 2 runs (spin-polarised, cell with vacuum): 10 min (144 atoms, 8 k-points, bands at 17 k-points) and 16 min (96 atoms, 49 k-points, bands at 20 k-points) on 16 vCPUs (AMD EPYC).", "r²SCAN single point with band energies (16 atoms, 36 k-points, bands at 1 k-point, spin-polarised): 19 s on 4 vCPUs (AMD EPYC).", "HSE06 single point with band energies (16 atoms, 36 k-points, bands at 2 k-points, spin-polarised): 66 s on 16 vCPUs (AMD EPYC).", "HSE06 single point, unfinished, 2 runs (64 atoms, 9 k-points, spin-polarised, cell with vacuum): 6.2 h each on 16 vCPUs (AMD EPYC).", "HSE06 single point, unfinished (96 atoms, 6 k-points, spin-polarised, cell with vacuum): 5.0 h on 32 vCPUs (AMD EPYC).", "r²SCAN single point (80 atoms, 12 k-points, spin-polarised, cell with vacuum): 18 min on 16 vCPUs (AMD EPYC).", "r²SCAN single point (80 atoms, 80 k-points, spin-polarised, cell with vacuum): 50 min on 32 vCPUs (AMD EPYC).", "Together these used 457 vCPU-hours.", "These runs were for 5 cuts of its faces together."]}}